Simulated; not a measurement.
{"formula": "Rb4Ge(P2S6)2", "space_group": "C2/c", "property": "relaxed structure and ground state", "method": {"name": "vdW-DF-cx", "program": "VASP 6.6.1", "in_general": "The crystal is relaxed with density functional theory in VASP, a plane-wave PAW code, using vdW-DF-cx, a nonlocal van der Waals functional, with spin. DFT starts from a learned potential's guess (PET-MAD or PET-OMat) where that lies near the starting structure, and from the starting structure too where the guess goes far. A few collinear magnetic orders are tried wherever a moment survives, and the relaxation keeps the starting symmetry unless such an order lowers it. All this is at 0 K, for perfectly ordered crystals, without zero-point energy, spin–orbit coupling or a Hubbard U. VASP gives the energies, forces and stresses, and our own optimiser moves the atoms and the cell, with the stress corrected for the finite cutoff."}, "values": {"volume_Å3_per_atom": 26.92, "density_g_per_cm3": 2.71, "formation_energy_eV_per_atom": -0.714, "band_gap_eV": 2.0, "least_direct_gap_eV": 2.02, "magnetic_order": "none"}, "structure": {"cell": {"a": 12.166, "b": 7.997, "c": 23.614, "beta": 100.21}, "sites": [["Rb", "8f", 0.0914, 0.0753, 0.1869], ["Rb", "8f", 0.1879, 0.4793, 0.5477], ["Ge", "4e", 0, 0.5275, 0.25], ["P", "8f", 0.0911, 0.2966, 0.8724], ["P", "8f", 0.1481, 0.4344, 0.3843], ["S", "8f", 0.0433, 0.2987, 0.4208], ["S", "8f", 0.071, 0.3423, 0.6807], ["S", "8f", 0.0704, 0.2141, 0.9485], ["S", "8f", 0.1432, 0.3673, 0.2937], ["S", "8f", 0.184, 0.1664, 0.8259], ["S", "8f", 0.1925, 0.0642, 0.5778]], "relaxed_in": "vdW-DF-cx", "starting_structure": "a measured one from the Crystallography Open Database", "before_relaxation": {"space_group": "C2/c", "cell": {"a": 12.322, "b": 8.046, "c": 23.574, "beta": 100.62}, "sites": [["Rb", "8f", 0.0935, 0.0725, 0.1861], ["Rb", "8f", 0.1882, 0.4802, 0.5482], ["Ge", "4e", 0, 0.5259, 0.25], ["P", "8f", 0.0905, 0.2996, 0.8719], ["P", "8f", 0.146, 0.4361, 0.3837], ["S", "8f", 0.0431, 0.303, 0.4194], ["S", "8f", 0.0674, 0.343, 0.6817], ["S", "8f", 0.0683, 0.2154, 0.9465], ["S", "8f", 0.1393, 0.3682, 0.2941], ["S", "8f", 0.1826, 0.1726, 0.8266], ["S", "8f", 0.1983, 0.0642, 0.5784]]}}, "measured": ["Measured at an unlisted temperature: a = 12.322 Å, b = 8.046 Å, c = 23.574 Å and β = 100.62° (Morris et al., Journal of the American Chemical Society, 2012; COD 4119039). The relaxed volume is 1.6% smaller. In the measured cell, the relaxed fractional coordinates put every atom within 0.07 Å of its measured place."], "notes_on_the_results": {"notes": ["Relaxed Rb₄Ge(P₂S₆)₂: space group C2/c, 42 atoms in the primitive cell, 26.92 Å³ per atom, 2.71 g/cm³", "Neighbours: Rb1 has 9 S at 3.24 to 3.83 Å [1 more S at 4.15 Å]. Rb2 has 10 S at 3.39 to 3.91 Å. Ge has 4 S (2 at 2.24 and 2 at 2.26 Å) [GeS₄ tetrahedron, angles 103 to 125°]. P1 and P2 have 3 S at 1.97 to 2.20 Å and 1 P at 2.26 Å. S1 and S5 have 1 P at 1.98 to 2.00 Å and 4 Rb at 3.30 to 3.91 Å. S2 has 1 P at 2.17 Å, 1 Ge at 2.24 Å (P–S–Ge 94°) and 2 Rb at 3.35 and 3.83 Å. S3 and S6 have 1 P at 1.97 to 1.99 Å and 3 Rb at 3.24 to 3.81 Å. S4 has 1 P at 2.20 Å, 1 Ge at 2.26 Å (P–S–Ge 101°) and 3 Rb (1 at 3.41, 1 at 3.59 and 1 at 3.78 Å). The shortest Rb–P distance is 3.82 Å.", "Formation energy: −0.714 eV per atom, from bcc Rb (space group Im-3m), Ge (space group Fd-3m), black P (space group Cmce; measured enthalpies usually start from red P or else from white P, which lies higher) and orthorhombic S₈ (space group Fddd).", "Magnetism: no moments survive from a start with parallel spins.", "Band gap (vdW-DF-cx): 2.00 eV, indirect, from a point near k = (0.47, 0, −0.47) to a point near k = (0, 0.08, 0). At their nearest, the two edges' k-points lie 0.27 Å⁻¹ apart. The least direct gap is 2.02 eV, at Γ. Here k is in the reciprocal axes of the conventional cell."]}, "run_times": {"this_calculation": ["The learned potential PET-MAD, first guess at the structure, which DFT may not use (42 atoms): 11 s on 4 vCPUs (Intel Xeon).", "VASP, vdW-DF-cx single point, 2 runs (42 atoms): 5.1 min (9 k-points, spin-polarised, light settings) and 6.1 min (24 k-points) on 32 vCPUs.", "The learned potential PET-OMat, finite-difference Hessian to precondition DFT's relaxation (42 atoms): 12 s on 4 vCPUs (Intel Xeon).", "VASP, vdW-DF-cx relaxation (42 atoms, 9 k-points, 5 steps): 25 min on 32 vCPUs (Intel Xeon).", "VASP, vdW-DF-cx single point with band energies (42 atoms, 12 k-points, bands at 51 k-points): 19 min on 32 vCPUs (Intel Xeon).", "Together these used 29 vCPU-hours."]}}